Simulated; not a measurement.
{"formula": "ZrTi2Ru", "space_group": "P4/mmm", "property": "Bader charges", "method": {"name": "r²SCAN, with Bader's analysis of the density", "program": "our DFT code", "known_error": "In our tests on over 100 crystals, our DFT code's and VASP's mean charges of an element differed by 0.01 e in the median, and by about 0.3 e at most, in perchlorates, where our DFT code's match a calculation with all the electrons."}, "notes": ["A Bader charge is not an oxidation state: in a salt it's usually smaller, and in an alloy it also counts how the atoms share the space.", "Our own script averages the atoms' charges, and gives any maximum of the density on a bond between two like atoms of a non-metal or metalloid to those atoms.", "Electrons between the atoms, as in an electride, count as an atom's unless the density has a maximum there."], "values": {"mean_charges_e": {"Zr": 0.01, "Ti": 0.88, "Ru": -1.78}, "mean_basin_volumes_Å3": {"Zr": 21.2, "Ti": 12.6, "Ru": 22.1}}, "structure": {"cell": {"a": 3.104, "c": 7.104}, "sites": [["Zr", "1a", 0, 0, 0], ["Ti", "2h", 0.5, 0.5, 0.2899], ["Ru", "1b", 0, 0, 0.5]], "relaxed_in": "r²SCAN", "starting_structure": "a calculated one from the Alexandria database"}, "ground_state": {"method": "r²SCAN", "program": "our DFT code", "energy_above_hull_meV_per_atom": 63, "magnetic_order": "none"}, "run_times": {"this_property": ["Our DFT code, r²SCAN single point with Bader charges (4 atoms, 3,072 k-points): 12 s on 4 vCPUs (AMD EPYC)."]}}